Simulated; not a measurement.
{"series": "added HX (4.9 per nm², or 3/4 for each (1×1) cell of the unreconstructed face), on Si₀.₅Ge₀.₅(100)-(2×1), with one H on each dimer atom", "what_changes": "the halogen X", "about": "These values are gathered from the members' own records, and the series may have further members that aren't given here. A pair of members is compared in the methods that have both. The methods disagree on it if two put it in opposite orders, each by more than any stated margin, and it's otherwise too close to tell if one is within that margin. Signs are counted likewise. A percentage is null where the mean size is within the margin. Agreement between methods doesn't show that they're right.", "quantities": [{"quantity": "the mean energy of HX(g) → HX(surface, split or whole), in eV", "methods_and_checks": ["r²SCAN+rVV10, on the lowest structures that a search on learned potentials and DFT's relaxations found. A mean or a change counts from the starting surface. RPBE, rev-vdW-DF2 and HSE06 are single points on the r²SCAN+rVV10 structures and lattice, and of those only rev-vdW-DF2 has dispersion. The cell keeps the untreated lattice, so a modified layer can be strained. Energies have no zero-point, thermal or spin–orbit terms, and none is a barrier. Against measurements, r²SCAN+rVV10 overbound atoms on metals by a mean 12% of their bonds (28% for halogens), where RPBE erred by 5%, and its shifts of levels were off by 38%. Both missed our marks. No binding energy was checked on a semiconductor."], "members": [{"member": "F", "note": "Back bonds broken in the cell: 7. Added atoms that lie beneath a neighbour: 0. Atoms other than H, N, O, S and halogens that lie over 1.2 Å from the starting places that they best match: 1 Ge (up to 2.3 Å) and 2 Si (up to 4.6 Å; 2 lifted by over 1.5 Å, and at most 2.2). Still whole: 0 of the 6 HF. New bonds among the surface's own atoms: 1 Ge–Si.", "r²SCAN+rVV10": -1.38, "RPBE": -0.96, "rev-vdW-DF2": -1.24, "HSE06": -1.15}, {"member": "Cl", "note": "Back bonds broken in the cell: 7. Added atoms that lie beneath a neighbour: 0. Atoms other than H, N, O, S and halogens that lie over 1.2 Å from the starting places that they best match: 1 Ge (up to 2.3 Å) and 2 Si (up to 4.3 Å; 2 lifted by over 1.5 Å, and at most 2.4). Still whole: 0 of the 6 HCl. New bonds among the surface's own atoms: 1 Ge–Si.", "r²SCAN+rVV10": -0.92, "RPBE": -0.48, "rev-vdW-DF2": -0.83, "HSE06": -0.68}], "agreement": {"margin": 0.03, "all methods": {"on_each_member's_sign": {"agree": 2, "disagree": 0}, "on_each_pair's_order": {"agree": 1, "disagree": 0}}, "RPBE against r²SCAN+rVV10": {"on_each_member's_sign": {"agree": 2, "disagree": 0}, "on_each_pair's_order": {"agree": 1, "disagree": 0}, "mean_difference": 0.43, "mean_absolute_difference_as_percent_of_the_mean_size": 37.4, "mean_absolute_difference_in_changes_between_members_as_percent_of_their_mean_size": 4.3}, "rev-vdW-DF2 against r²SCAN+rVV10": {"on_each_member's_sign": {"agree": 2, "disagree": 0}, "on_each_pair's_order": {"agree": 1, "disagree": 0}, "mean_difference": 0.115, "mean_absolute_difference_as_percent_of_the_mean_size": 10.0, "mean_absolute_difference_in_changes_between_members_as_percent_of_their_mean_size": 10.9}, "HSE06 against r²SCAN+rVV10": {"on_each_member's_sign": {"agree": 2, "disagree": 0}, "on_each_pair's_order": {"agree": 1, "disagree": 0}, "mean_difference": 0.235, "mean_absolute_difference_as_percent_of_the_mean_size": 20.4, "mean_absolute_difference_in_changes_between_members_as_percent_of_their_mean_size": 2.2}}}, {"quantity": "the rise of the vacuum level over the slab's inside, in eV", "methods_and_checks": ["r²SCAN+rVV10, on the lowest structures that a search on learned potentials and DFT's relaxations found. A mean or a change counts from the starting surface. RPBE, rev-vdW-DF2 and HSE06 are single points on the r²SCAN+rVV10 structures and lattice, and of those only rev-vdW-DF2 has dispersion. The cell keeps the untreated lattice, so a modified layer can be strained. Energies have no zero-point, thermal or spin–orbit terms, and none is a barrier. Against measurements, r²SCAN+rVV10 overbound atoms on metals by a mean 12% of their bonds (28% for halogens), where RPBE erred by 5%, and its shifts of levels were off by 38%. Both missed our marks. No binding energy was checked on a semiconductor. A rebuilt layer's shift of levels depends on the structure that its search ended in, which all the methods share. In 76 such layers a second search moved it by a mean 22% (0.24 eV) in r²SCAN+rVV10, and by up to 2 eV, with a change of sign. It moved 78 plain overlayers' shifts by a mean 4%, and seven of those by 0.05 to 0.5 eV."], "members": [{"member": "F", "r²SCAN+rVV10": 0.69, "RPBE": 0.66, "rev-vdW-DF2": 0.68, "HSE06": 0.75}, {"member": "Cl", "r²SCAN+rVV10": 0.52, "RPBE": 0.51, "rev-vdW-DF2": 0.51, "HSE06": 0.57}], "agreement": {"margin": 0.03, "all methods": {"on_each_member's_sign": {"agree": 2, "disagree": 0}, "on_each_pair's_order": {"agree": 1, "disagree": 0}}, "RPBE against r²SCAN+rVV10": {"on_each_member's_sign": {"agree": 2, "disagree": 0}, "on_each_pair's_order": {"agree": 1, "disagree": 0}, "mean_difference": -0.02, "mean_absolute_difference_as_percent_of_the_mean_size": 3.3, "mean_absolute_difference_in_changes_between_members_as_percent_of_their_mean_size": 11.8}, "rev-vdW-DF2 against r²SCAN+rVV10": {"on_each_member's_sign": {"agree": 2, "disagree": 0}, "on_each_pair's_order": {"agree": 1, "disagree": 0}, "mean_difference": -0.01, "mean_absolute_difference_as_percent_of_the_mean_size": 1.7, "mean_absolute_difference_in_changes_between_members_as_percent_of_their_mean_size": 0.0}, "HSE06 against r²SCAN+rVV10": {"on_each_member's_sign": {"agree": 2, "disagree": 0}, "on_each_pair's_order": {"agree": 1, "disagree": 0}, "mean_difference": 0.055, "mean_absolute_difference_as_percent_of_the_mean_size": 9.1, "mean_absolute_difference_in_changes_between_members_as_percent_of_their_mean_size": 5.9}}}, {"quantity": "the energy to take off SiX₃(g), in eV", "methods_and_checks": ["r²SCAN+rVV10. Each value is one local removal from the lowest structure that a search found, with ligands from within 5 Å. What stays behind was only relaxed, so a value is an upper bound, and can jump by several eV between members with the atom that was within reach and how well its hole heals. All the methods share those structures, so their agreement doesn't make such a jump a trend in etching. None has been checked against a measurement. RPBE, rev-vdW-DF2 and HSE06 are single points on the r²SCAN+rVV10 structures and lattice, and of those only rev-vdW-DF2 has dispersion. The cell keeps the untreated lattice, so a modified layer can be strained. Energies have no zero-point, thermal or spin–orbit terms, and none is a barrier."], "members": [{"member": "F", "note": "Bonds cut: 1 Ge–Si. It had 3 of its 3 ligands already.", "r²SCAN+rVV10": 3.08, "RPBE": 2.44, "rev-vdW-DF2": 2.97, "HSE06": 2.86}, {"member": "Cl", "note": "Bonds cut: 1 Ge–Si. It had 3 of its 3 ligands already.", "r²SCAN+rVV10": 2.96, "RPBE": 2.01, "rev-vdW-DF2": 2.89, "HSE06": 2.54}], "agreement": {"margin": 0.03, "all methods": {"on_each_member's_sign": {"agree": 2, "disagree": 0}, "on_each_pair's_order": {"agree": 1, "disagree": 0}}, "RPBE against r²SCAN+rVV10": {"on_each_member's_sign": {"agree": 2, "disagree": 0}, "on_each_pair's_order": {"agree": 1, "disagree": 0}, "mean_difference": -0.795, "mean_absolute_difference_as_percent_of_the_mean_size": 26.3, "mean_absolute_difference_in_changes_between_members_as_percent_of_their_mean_size": 258.3}, "rev-vdW-DF2 against r²SCAN+rVV10": {"on_each_member's_sign": {"agree": 2, "disagree": 0}, "on_each_pair's_order": {"agree": 1, "disagree": 0}, "mean_difference": -0.09, "mean_absolute_difference_as_percent_of_the_mean_size": 3.0, "mean_absolute_difference_in_changes_between_members_as_percent_of_their_mean_size": 33.3}, "HSE06 against r²SCAN+rVV10": {"on_each_member's_sign": {"agree": 2, "disagree": 0}, "on_each_pair's_order": {"agree": 1, "disagree": 0}, "mean_difference": -0.32, "mean_absolute_difference_as_percent_of_the_mean_size": 10.6, "mean_absolute_difference_in_changes_between_members_as_percent_of_their_mean_size": 166.7}}}, {"quantity": "the energy to take off GeH₃(g), in eV", "methods_and_checks": ["r²SCAN+rVV10. Each value is one local removal from the lowest structure that a search found, with ligands from within 5 Å. What stays behind was only relaxed, so a value is an upper bound, and can jump by several eV between members with the atom that was within reach and how well its hole heals. All the methods share those structures, so their agreement doesn't make such a jump a trend in etching. None has been checked against a measurement. RPBE, rev-vdW-DF2 and HSE06 are single points on the r²SCAN+rVV10 structures and lattice, and of those only rev-vdW-DF2 has dispersion. The cell keeps the untreated lattice, so a modified layer can be strained. Energies have no zero-point, thermal or spin–orbit terms, and none is a barrier."], "members": [{"member": "F", "note": "Bonds cut: 1 Ge–Ge. It had 3 of its 3 ligands already.", "r²SCAN+rVV10": 2.6, "RPBE": 1.93, "rev-vdW-DF2": 2.52, "HSE06": 2.39}, {"member": "Cl", "note": "Bonds cut: 1 Ge–Ge. It had 3 of its 3 ligands already.", "r²SCAN+rVV10": 2.79, "RPBE": 1.95, "rev-vdW-DF2": 2.71, "HSE06": 2.46}], "agreement": {"margin": 0.03, "all methods": {"on_each_member's_sign": {"agree": 2, "disagree": 0}, "on_each_pair's_order": {"agree": 0, "disagree": 0, "too_close_to_tell": 1}}, "RPBE against r²SCAN+rVV10": {"on_each_member's_sign": {"agree": 2, "disagree": 0}, "on_each_pair's_order": {"agree": 0, "disagree": 0, "too_close_to_tell": 1}, "mean_difference": -0.755, "mean_absolute_difference_as_percent_of_the_mean_size": 28.0, "mean_absolute_difference_in_changes_between_members_as_percent_of_their_mean_size": 89.5}, "rev-vdW-DF2 against r²SCAN+rVV10": {"on_each_member's_sign": {"agree": 2, "disagree": 0}, "on_each_pair's_order": {"agree": 1, "disagree": 0}, "mean_difference": -0.08, "mean_absolute_difference_as_percent_of_the_mean_size": 3.0, "mean_absolute_difference_in_changes_between_members_as_percent_of_their_mean_size": 0.0}, "HSE06 against r²SCAN+rVV10": {"on_each_member's_sign": {"agree": 2, "disagree": 0}, "on_each_pair's_order": {"agree": 1, "disagree": 0}, "mean_difference": -0.27, "mean_absolute_difference_as_percent_of_the_mean_size": 10.0, "mean_absolute_difference_in_changes_between_members_as_percent_of_their_mean_size": 63.2}}}]}